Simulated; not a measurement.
{"formula": "TbFe2Si2", "space_group": "I4/mmm", "property": "magnetic ground state among collinear orders", "method": {"name": "r²SCAN", "program": "our DFT code", "known_error": "On metals of V to Ni other than oxides and halides in our tests, it told rightly whether a magnet has a net moment or is an antiferromagnet in 82 of 96, made strong magnets' net moments 14% too large on average, and gave moments to 13 of 22 that have no magnetic order. Its competing phases and elements may have used one too. Put on one zero, their energies agreed within 0.13 meV per atom in nine of ten, but about one magnetic run in fifty ended in another state."}, "notes": ["The moments are spins alone, and a site's is that within a sphere whose radius is about 0.4 of its atom's shortest bond.", "The polarisation is averaged over about 0.1 eV.", "Moments that are too large can reverse the polarisation's sign, as they do in iron.", "Tb is calculated as trivalent, with its 4f electrons held in the core, so their moment and levels are left out. Its PAW file is pslibrary's, regenerated with an added f projector that was set by agreement with VASP.", "In our tests r²SCAN made most magnetic metals' net moments too large, a few by over half. A weak moment can be several times too large, and even a large one may not be real."], "caution": "Some of these results are doubtful; see the notes after them.", "structure": {"cell": {"a": 3.87, "c": 10.448}, "sites": [["Tb", "2a", 0, 0, 0], ["Fe", "4d", 0, 0.5, 0.25], ["Si", "4e", 0, 0, 0.3855]], "relaxed_in": "r²SCAN", "starting_structure": "a calculated one from the Materials Project"}, "values": {"magnetic_order_without_4f_moments": "ferromagnetic", "kind_of_order_is_decided_in_this_method": true, "net_moment_without_4f_moments_μB_per_formula_unit": 5.03, "magnetisation_without_4f_moments_T": 0.75, "site_moments_without_4f_moments_μB": {"Fe": 2.61, "Si": -0.06}, "spin_polarisation_at_fermi_level_percent_without_4f_moments": 14, "list_of_orders": [{"order": "parallel spins", "energy_meV_per_magnetic_atom": 0}, {"order": "spins opposed in none of the Fe–Fe pairs at 2.74 Å and all at 5.22 Å", "energy_meV_per_magnetic_atom": 39}, {"order": "spins opposed in half of the Fe–Fe pairs at 2.74 Å and all at 5.22 Å", "energy_meV_per_magnetic_atom": 135}, {"order": "spins opposed in half of the Fe–Fe pairs at 2.74 Å and none at 5.22 Å", "energy_meV_per_magnetic_atom": 151}, {"order": "spins opposed in all of the Fe–Fe pairs at 2.74 Å and none at 5.22 Å", "energy_meV_per_magnetic_atom": 189}]}, "ground_state": {"method": "r²SCAN", "program": "our DFT code", "energy_above_hull_meV_per_atom": 0}, "notes_on_the_results": {"notes": ["By their coarse meshes of k-points, the list's energies can be several meV off.", "This is the lowest state found from 26 collinear starts. The list's distances and energies, per Fe, are from rougher runs with fewer k-points, on one structure close to the final one. With the two compared states relaxed and with the full k-points, the best other state lies 37 meV per Fe higher. The list leaves out further states, from +251 up."]}}